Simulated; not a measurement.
{"material": "amorphous Sn₇₀Mg₃₀ oxide", "family": "amorphous oxide semiconductors", "design": {"base": "Sn", "second": "Mg", "second_percent": 30, "third": null, "third_percent": 0, "fourth": null, "fourth_percent": 0}, "nominal_atomic_percent": {"Mg": 11.11, "O": 62.96, "Sn": 25.93}, "method": "One cell of this glass, which learned potentials quenched from the melt and DFT then relaxed. One cell's values scatter about the glass's. Springs kept the hot anions from pairing. So fast a quench leaves more disorder than a real glass has, and the composition may really crystallise or unmix. VASP then calculated the cells in r²SCAN+rVV10 at one k-point, without spin. A cell counts as relaxed if no force is over 0.15 eV/Å. A learned potential proposes how the ions follow a strain or a field, and directions in which it slides are pinned. That can leave one cell's modulus a fifth too high. The moduli are Voigt's averages, an upper bound. Neighbours are counted within 1.32 times the cation's usual distance to its three nearest anions, and their means are over the cations. The mean bond length averages each kind of bond's median. The formation energy is from the elements' crystals and molecules, whose runs had their own cutoff and k-meshes, with no correction. The electrons' responses are plain r²SCAN's. ε∞ is from our DFT code, by perturbation theory on a 3×3×3 mesh, with the cells as VASP had relaxed them. The ions' part of κ is VASP's, with Born charges from a finite field at one k-point. The spectrum is VASP's, of independent electrons on a 3×3×3 mesh, with the empty bands raised by HSE06's shift. Tauc's line is fitted where α is 30,000 to 200,000 per cm, and no gap is given where it ends well below the cells' lowest transitions. The index is at 633 nm, from our DFT code's ε∞, with that spectrum's dispersion.", "check_against_measurements": {"summary": "Against measurements on dense films and bulk glasses of oxides and oxynitrides, this method's mean error, and its root-mean-square error in a change, were: density 1% low and 5% (45 cases); Young's modulus 18% low and 21% (29 cases); index 1% high and 3% (34 cases); dielectric constant κ 3% low and 37% (76 cases); Tauc gap 13% low and 23% (31 cases, and 1 with no value). Over amorphous materials of all sorts, they were 1% high and 2% for 50 bond lengths, and 1% high and 13% for 53 coordination numbers. No formation energy or thermal conductivity was compared. Those cases had ε∞ from VASP's finite field at one k-point, so the index and κ with our DFT code's ε∞ haven't been compared with measurements.", "properties": {"density": {"bar": "met", "least_change_taken_as_resolved": "12%"}, "Young's modulus": {"bar": "missed, with an error in a change of 21% (23% among films), against a bar of 11% and 64% for predicting no change", "least_change_taken_as_resolved": "26%"}, "refractive index": {"bar": "missed, with an error in a change of 4.1% among films, against a bar of 3.5% and 19% for predicting no change", "least_change_taken_as_resolved": "7%"}, "dielectric constant κ": {"bar": "missed, with an error in a change of 37% (45% among films), against a bar of 15% and 90% for predicting no change", "least_change_taken_as_resolved": "57%"}, "mean bond length": {"bar": "missed, with an error in a change of 2.7% among films, against a bar of 2% and 22% for predicting no change", "least_change_taken_as_resolved": "4%"}, "mean coordination number": {"bar": "missed, with an error in a change of 13% (15% among films), against a bar of 10% and 69% for predicting no change", "least_change_taken_as_resolved": "17%"}}}, "atoms_in_the_cell": {"Mg": 11, "O": 63, "Sn": 26}, "density_g_per_cm3": 5.843, "youngs_modulus_gpa": 142.64, "mean_coordination": 5.622, "mean_bond_length_angstrom": 2.059, "formation_energy_ev_per_atom": -2.034, "static_dielectric_constant": 12.668, "refractive_index": 2.018, "bulk_modulus_gpa": 128.89, "shear_modulus_gpa": 54.213, "electronic_dielectric_constant": 3.91, "hse06_gap_between_levels_at_gamma_ev": 2.425, "failures": [], "structure_from_the_learned_potential": {"cubic_cell_side_angstrom": 10.748, "positions_angstrom": {"Mg": [[4.19, 5.483, 3.567], [1.411, 1.146, 1.497], [3.634, 9.463, 5.093], [10.089, 9.399, 10.052], [8.422, 4.375, 9.831], [6.791, 2.795, 3.088], [9.148, 2.586, 6.051], [4.785, 8.433, 7.492], [7.148, 5.669, 1.667], [3.264, 10.672, 9.683], [3.415, 5.524, 6.72]], "O": [[5.097, 1.705, 2.053], [9.329, 2.66, 10.132], [2.375, 2.913, 4.712], [3.58, 8.595, 2.726], [5.751, 6.691, 2.835], [5.916, 6.412, 0.075], [0.656, 4.883, 1.712], [4.705, 7.753, 5.587], [2.653, 3.84, 7.55], [8.15, 9.236, 10.576], [1.683, 0.365, 5.856], [7.259, 1.098, 0.198], [7.462, 9.135, 5.526], [3.098, 9.114, 8.398], [9.952, 6.909, 5.711], [4.052, 6.556, 8.469], [2.455, 2.874, 2.12], [3.687, 0.259, 3.833], [7.117, 2.584, 6.825], [0.834, 7.429, 3.158], [1.508, 6.233, 7.352], [5.231, 4.854, 7.044], [8.71, 0.678, 5.677], [7.996, 3.708, 4.34], [6.168, 1.302, 4.605], [9.988, 5.241, 8.874], [8.019, 1.383, 2.694], [2.852, 5.757, 4.88], [0.221, 4.929, 4.467], [4.956, 0.918, 9.801], [5.347, 9.293, 0.689], [0.111, 8.253, 0.784], [8.65, 6.198, 0.298], [7.19, 6.187, 5.246], [6.043, 8.579, 8.963], [1.877, 0.779, 8.46], [8.749, 8.14, 8.179], [0.173, 2.738, 7.484], [1.351, 3.079, 10.041], [10.641, 0.414, 0.205], [6.604, 3.609, 9.45], [4.203, 2.081, 6.247], [10.634, 2.288, 2.013], [1.785, 5.638, 9.995], [2.813, 7.95, 0.285], [0.643, 8.499, 8.831], [6.152, 9.518, 3.274], [2.791, 10.606, 0.89], [2.062, 8.498, 5.809], [8.724, 6.275, 2.83], [9.996, 10.718, 8.404], [7.37, 5.93, 8.597], [3.541, 5.657, 1.75], [7.188, 0.124, 8.013], [6.919, 3.759, 1.393], [10.434, 9.494, 6.09], [4.199, 3.891, 10.406], [10.614, 2.116, 4.708], [5.261, 3.876, 4.138], [1.193, 10.518, 2.958], [9.36, 9.905, 3.399], [8.745, 4.603, 6.502], [4.762, 10.191, 6.59]], "Sn": [[7.655, 10.678, 4.019], [7.488, 7.494, 9.864], [5.745, 2.552, 0.197], [1.698, 8.884, 1.91], [6.607, 4.221, 5.828], [2.276, 7.381, 9.139], [1.218, 6.81, 5.13], [4.513, 7.393, 1.243], [5.886, 1.019, 6.673], [4.536, 10.44, 2.124], [10.713, 0.09, 4.525], [2.167, 2.141, 6.654], [0.84, 3.362, 3.393], [4.166, 2.14, 4.154], [9.07, 1.538, 1.056], [1.028, 4.485, 8.483], [6.507, 10.316, 9.897], [10.309, 6.551, 1.644], [1.312, 9.709, 7.336], [8.689, 9.886, 7.039], [5.359, 5.105, 9.067], [9.03, 5.431, 4.58], [9.126, 6.321, 7.47], [2.42, 4.328, 0.678], [6.289, 7.838, 4.485], [0.09, 1.617, 9.246]]}}, "structure_relaxed_by_dft": {"cubic_cell_side_angstrom": 10.742, "positions_angstrom": {"Mg": [[4.193, 5.485, 3.569], [1.405, 1.145, 1.499], [3.633, 9.444, 5.076], [10.082, 9.395, 10.048], [8.421, 4.376, 9.824], [6.787, 2.793, 3.084], [9.145, 2.59, 6.055], [4.782, 8.424, 7.487], [7.147, 5.667, 1.668], [3.257, 10.677, 9.673], [3.417, 5.524, 6.71]], "O": [[5.093, 1.711, 2.044], [9.326, 2.665, 10.123], [2.373, 2.911, 4.714], [3.582, 8.591, 2.731], [5.757, 6.691, 2.835], [5.913, 6.411, 0.075], [0.66, 4.885, 1.713], [4.7, 7.728, 5.587], [2.666, 3.84, 7.556], [8.146, 9.233, 10.577], [1.685, 0.368, 5.854], [7.255, 1.101, 0.188], [7.466, 9.121, 5.527], [3.099, 9.117, 8.391], [9.943, 6.906, 5.709], [4.05, 6.559, 8.464], [2.453, 2.868, 2.119], [3.676, 0.26, 3.828], [7.104, 2.586, 6.824], [0.835, 7.425, 3.153], [1.501, 6.226, 7.338], [5.226, 4.844, 7.043], [8.698, 0.681, 5.681], [7.992, 3.706, 4.33], [6.16, 1.304, 4.604], [9.985, 5.24, 8.871], [8.01, 1.373, 2.688], [2.84, 5.742, 4.869], [0.214, 4.923, 4.466], [4.95, 0.926, 9.78], [5.345, 9.295, 0.685], [0.113, 8.251, 0.776], [8.649, 6.199, 0.298], [7.186, 6.182, 5.249], [6.038, 8.573, 8.96], [1.872, 0.782, 8.456], [8.744, 8.133, 8.175], [0.18, 2.745, 7.472], [1.352, 3.079, 10.034], [10.632, 0.416, 0.207], [6.604, 3.609, 9.445], [4.193, 2.068, 6.252], [10.62, 2.293, 2.014], [1.783, 5.64, 9.992], [2.811, 7.941, 0.293], [0.642, 8.495, 8.825], [6.141, 9.518, 3.28], [2.791, 10.604, 0.89], [2.06, 8.493, 5.797], [8.722, 6.271, 2.828], [9.986, 10.713, 8.406], [7.362, 5.925, 8.588], [3.548, 5.647, 1.747], [7.179, 0.116, 8.014], [6.934, 3.75, 1.386], [10.428, 9.482, 6.093], [4.194, 3.893, 10.399], [10.606, 2.111, 4.705], [5.257, 3.875, 4.138], [1.182, 10.509, 2.952], [9.354, 9.882, 3.411], [8.744, 4.595, 6.503], [4.775, 10.17, 6.566]], "Sn": [[7.651, 10.672, 4.021], [7.485, 7.492, 9.858], [5.74, 2.552, 0.189], [1.7, 8.879, 1.91], [6.599, 4.215, 5.819], [2.278, 7.384, 9.141], [1.21, 6.802, 5.13], [4.513, 7.388, 1.247], [5.879, 1.017, 6.676], [4.535, 10.443, 2.121], [10.711, 0.086, 4.531], [2.167, 2.143, 6.656], [0.843, 3.359, 3.396], [4.164, 2.138, 4.154], [9.061, 1.542, 1.05], [1.034, 4.489, 8.48], [6.499, 10.311, 9.892], [10.305, 6.552, 1.64], [1.316, 9.703, 7.326], [8.684, 9.88, 7.039], [5.355, 5.105, 9.061], [9.02, 5.428, 4.58], [9.119, 6.316, 7.466], [2.418, 4.324, 0.677], [6.289, 7.834, 4.49], [0.088, 1.619, 9.236]]}}, "run_times": ["r²SCAN response to a field in our DFT code, 4 runs (100 atoms): 26 to 29 s each on one H100."]}